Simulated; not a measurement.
{"formula": "CaAgAu2Zn2", "space_group": "P-3m1", "property": "orbital make-up of the electronic states", "method": {"name": "r²SCAN, with Löwdin's projections of the states", "program": "our DFT code", "known_error": "In our tests on 61 crystals, our DFT code and VASP agreed within 0.05 eV on a centre and 1 point on a share nine times in ten, but another choice of orbitals often changes a share by 10 to 60% of itself, and typically moves a centre by 0.1 eV, or by 0.3 for an early metal's d and 0.7 for a metal's p."}, "notes": ["Our DFT code projects the states on free atoms' orbitals, made orthogonal by Löwdin's method, and our own script averages over energy, so counts and shares are approximate.", "A shell's centre is the mean energy of the middle 80% of its filled states, over all its element's atoms, and its marks are the means around their 10% and 90% points. Its count includes its share of the bonds, so a formally empty shell has one too.", "In our tests against measurement (in arXiv:1505.05245 and arXiv:2007.11150), r²SCAN put the d states of Zn and Cd 1.6 to 3.2 eV too high.", "Energies are from the Fermi level, and states are counted down to −12 eV, or −17 for Zn 3d. A shell may have gaps between its marks, so its centre is a mean and needn't be a level. Weight in a distant band can pull a mark far out, and the centre too.", "Densities of states are of both spins, and are converged to about 5%, except beside narrow peaks and in dips. Those at the Fermi level are averaged over about 0.1 eV, so beside a steep edge they take in its tail.", "The empty d shell of Ca is projected on for the shares, and not for the counts.", "The d shell of Ca is wide enough to take in part of the neighbours' states, so its weight at the Fermi level can be too high.", "These states are calculated without spin–orbit coupling, which would split Au 5d."], "caution": "Some of these results are doubtful; see the notes after them.", "values": {"filled_shells": {"Ag 4d": {"electrons_per_atom": 9.9, "centre_eV": -4.95, "lower_mark_eV": -6.3, "upper_mark_eV": -3.8}, "Au 5d": {"electrons_per_atom": 9.8, "centre_eV": -4.82, "lower_mark_eV": -6.4, "upper_mark_eV": -3.9}, "Zn 3d": {"electrons_per_atom": 10.0, "centre_eV": -7.58, "lower_mark_eV": -7.8, "upper_mark_eV": -6.6}}, "states_at_the_fermi_level_per_eV_per_atom": 0.33, "mean_states_per_eV_per_atom_in_ranges_from_the_fermi_level": {"−1.5 to 0 eV": 0.3, "−0.3 to 0 eV": 0.31, "0 to 0.3 eV": 0.36, "0 to 1.5 eV": 0.33}, "shares_at_the_fermi_level_percent": {"Ca 3d": 17, "Au 5d": 5, "Ag 4d": 2, "the rest": 75}, "states_at_the_fermi_level_per_eV_per_atom_of_its_element": {"Ca 3d": 0.34, "Ag 4d": 0.037, "Au 5d": 0.049, "Zn 3d": 0.005}}, "structure": {"cell": {"a": 4.469, "c": 6.63}, "sites": [["Ca", "1a", 0, 0, 0], ["Ag", "1b", 0, 0, 0.5], ["Au", "2d", "1/3", "2/3", 0.2765], ["Zn", "2d", "1/3", "2/3", 0.6896]], "relaxed_in": "r²SCAN", "starting_structure": "a calculated one from the Alexandria database"}, "ground_state": {"method": "r²SCAN", "program": "our DFT code", "energy_above_hull_meV_per_atom": 8, "magnetic_order": "none"}, "notes_on_the_results": {"notes": ["Within 1.5 eV of the Fermi level the density of states, per eV and atom and averaged over about 0.1 eV, is highest (0.39) at +1.35 eV. Within 1.5 eV of the Fermi level it is lowest (0.26) at −1.30 eV.", "The rest of the states lies in shells that aren't named, such as most elements' outer s, or in no orbital, as between the atoms. At the Fermi level it is so large that the named shells are a poor description. Most metals' empty p shells aren't projected on, so their neighbours' counts and shares take in part of that weight."]}, "run_times": {"this_property": ["Our DFT code, r²SCAN single point with density of states, 2 runs (6 atoms, 486 k-points, 2,890-point k-mesh for the density of states): 13 to 16 s each on 16 vCPUs (AMD EPYC).", "Of these, the runs added for the analysis of the shells (methods run: r²SCAN) used 4.3 vCPU-minutes.", "Of these, the runs added for the analysis of the Fermi level (methods run: r²SCAN) used 3.5 vCPU-minutes.", "A calculation may also rest on runs that weren't added for it."]}}